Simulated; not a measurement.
{"formula": "Sr2Pd2ZnGa", "space_group": "Ibam", "property": "Bader charges", "method": {"name": "r²SCAN, with Bader's analysis of the density", "program": "our DFT code", "known_error": "In our tests on over 100 crystals, our DFT code's and VASP's mean charges of an element differed by 0.01 e in the median, and by about 0.3 e at most, in perchlorates, where our DFT code's match a calculation with all the electrons."}, "notes": ["A Bader charge is not an oxidation state: in a salt it's usually smaller, and in an alloy it also counts how the atoms share the space.", "Our own script averages the atoms' charges, and gives any maximum of the density on a bond between two like atoms of a non-metal or metalloid to those atoms.", "Electrons between the atoms, as in an electride, count as an atom's unless the density has a maximum there."], "values": {"mean_charges_e": {"Sr": 1.31, "Pd": -1.42, "Zn": 0.06, "Ga": 0.16}, "mean_basin_volumes_Å3": {"Sr": 21.8, "Pd": 32.8, "Zn": 16.8, "Ga": 17.3}}, "structure": {"cell": {"a": 6.22, "b": 14.324, "c": 6.439}, "sites": [["Sr", "8j", 0.2463, 0.166, 0], ["Pd", "8j", 0.2429, 0.4098, 0], ["Zn", "4a", 0, 0, 0.25], ["Ga", "4b", 0.5, 0, 0.25]], "relaxed_in": "r²SCAN", "starting_structure": "a calculated one from the Alexandria database"}, "ground_state": {"method": "r²SCAN", "program": "our DFT code", "energy_above_hull_meV_per_atom": 74, "magnetic_order": "none"}, "run_times": {"this_property": ["Our DFT code, r²SCAN single point with Bader charges (12 atoms, 320 k-points): 14 s on 16 vCPUs (AMD EPYC)."]}}